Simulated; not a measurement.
{"formula": "Bi7O5F11", "space_group": "C2", "property": "relaxed structure and ground state", "method": {"name": "optB88-vdW", "program": "VASP 6.6.1", "in_general": "The crystal is relaxed with density functional theory in VASP, a plane-wave PAW code, using optB88-vdW, a nonlocal van der Waals functional, with spin. DFT starts from a learned potential's guess (PET-MAD or PET-OMat) where that lies near the starting structure, and from the starting structure too where the guess goes far. A few collinear magnetic orders are tried wherever a moment survives, and the relaxation keeps the starting symmetry unless such an order lowers it. All this is at 0 K, for perfectly ordered crystals, without zero-point energy, spin–orbit coupling or a Hubbard U. VASP gives the energies, forces and stresses, and our own optimiser moves the atoms and the cell, with the stress corrected for the finite cutoff.", "caveats": ["Spin–orbit coupling, which is left out, may narrow this gap. In our tests on 266 insulators with bismuth, pooled over methods from PBE and r²SCAN to hybrids and G₀W₀, it took 0.45 eV off the gap in the median, and up to 1.7."]}, "structure": {"cell": {"a": 13.551, "b": 5.567, "c": 9.252, "beta": 95.89}, "sites": [["Bi", "2a", 0, 0, 0], ["Bi", "4c", 0.0698, 0.603, 0.7118], ["Bi", "4c", 0.1264, 0.0215, 0.4212], ["Bi", "4c", 0.1934, 0.5903, 0.1392], ["O", "2b", 0, 0.8068, 0.5], ["O", "4c", 0.0592, 0.8191, 0.225], ["O", "4c", 0.1079, 0.7267, 0.9482], ["F", "2b", 0, 0.3019, 0.5], ["F", "4c", 0.0588, 0.3257, 0.2182], ["F", "4c", 0.1434, 0.9722, 0.6916], ["F", "4c", 0.1757, 0.2385, 0.9816], ["F", "4c", 0.1908, 0.6502, 0.4647], ["F", "4c", 0.2469, 0.9666, 0.2432]], "relaxed_in": "optB88-vdW", "starting_structure": "a measured one from the Crystallography Open Database", "before_relaxation": {"space_group": "C2", "cell": {"a": 13.524, "b": 5.529, "c": 9.189, "beta": 96.17}, "sites": [["Bi", "2a", 0, 0, 0], ["Bi", "4c", 0.0689, 0.6034, 0.7129], ["Bi", "4c", 0.1258, 0.0182, 0.4208], ["Bi", "4c", 0.1939, 0.5904, 0.1396], ["O", "2b", 0, 0.7394, 0.5], ["O", "4c", 0.076, 0.8084, 0.23], ["O", "4c", 0.101, 0.7234, 0.958], ["F", "2b", 0, 0.3204, 0.5], ["F", "4c", 0.053, 0.3134, 0.215], ["F", "4c", 0.141, 0.9934, 0.703], ["F", "4c", 0.181, 0.2354, 0.983], ["F", "4c", 0.195, 0.6744, 0.446], ["F", "4c", 0.245, 0.9864, 0.233]]}}, "values": {"volume_Å3_per_atom": 15.09, "density_g_per_cm3": 8.38, "formation_energy_eV_per_atom": -2.22, "band_gap_eV": 3.92, "least_direct_gap_eV": 3.95, "magnetic_order": "none"}, "measured": ["Measured at 293 K: a = 13.524 Å, b = 5.529 Å, c = 9.189 Å and β = 96.17° (European Journal of Solid State and Inorganic Chemistry 31, 943, 1994; COD 6000685). The relaxed volume is 1.6% larger. In the measured cell, the relaxed fractional coordinates put the farthest atom 0.38 Å from its measured place. One F atom's nearest neighbours in the measured crystal include O at 2.32 Å, and in the relaxed one those two lie 2.81 Å apart."], "notes_on_the_results": {"notes": ["Relaxed Bi₇O₅F₁₁: space group C2, 23 atoms in the primitive cell, 15.09 Å³ per atom, 8.38 g/cm³", "Neighbours: Bi1 has 4 O (2 at 2.20 and 2 at 2.38 Å) and 4 F (2 at 2.75 and 2 at 2.77 Å). Bi2 has 3 O (1 at 2.25, 1 at 2.30 and 1 at 2.38 Å) and 4 F at 2.30 to 2.68 Å [1 more F at 2.96 Å]. Bi3 has 2 O at 2.25 and 2.27 Å and 6 F at 2.26 to 2.69 Å. Bi4 has 2 O at 2.15 and 2.42 Å and 5 F at 2.34 to 2.66 Å [1 more F at 3.03 Å]. O1 and O2 have 4 Bi at 2.25 to 2.42 Å. O3 has 3 Bi (1 at 2.15, 1 at 2.20 and 1 at 2.30 Å). F1 and F2 have 4 Bi at 2.46 to 2.77 Å. F3 and F6 have 3 Bi at 2.30 to 2.66 Å. F4 has 3 Bi (1 at 2.34, 1 at 2.44 and 1 at 2.75 Å, the nearest two 122° apart). F5 has 2 Bi at 2.26 and 2.69 Å (129° apart). The shortest Bi–Bi distance is 3.61 Å.", "DFT ends in this structure both from the starting structure and from a learned potential's guess.", "Formation energy: −2.220 eV per atom, from rhombohedral Bi (space group R-3m), O₂ molecules and F₂ molecules.", "Magnetism: no moments survive from a start with parallel spins.", "Band gap (optB88-vdW): 3.92 eV, indirect, from the zone-boundary point k = (0.5, 0.5, −0.5) to the zone-boundary point k = (1, 0, 0). The least direct gap is 3.95 eV, at the zone-boundary point k = (0, 0, 0.5). Spin–orbit coupling, which is left out, may narrow this gap. In our tests on 266 insulators with bismuth, pooled over methods from PBE and r²SCAN to hybrids and G₀W₀, it took 0.45 eV off the gap in the median, and up to 1.7. Here k is in the reciprocal axes of the conventional cell."]}, "run_times": {"this_calculation": ["The learned potential PET-MAD, first guess at the structure, which DFT may not use (23 atoms): 12 s on 4 vCPUs (AMD EPYC).", "VASP, optB88-vdW single point, 3 runs (23 atoms): from 87 s (16 k-points, spin-polarised, light settings) to 2.9 min (72 k-points) on 32 vCPUs, summing to 6.0 min.", "The learned potential PET-OMat, finite-difference Hessian to precondition DFT's relaxation, 2 runs (23 atoms): 14 to 16 s each on 4 vCPUs (AMD EPYC).", "VASP, optB88-vdW relaxation, 2 runs (23 atoms): 5.5 min (16 k-points, 4 steps) and 6.9 min (12 k-points, 9 steps) on 32 vCPUs.", "VASP, optB88-vdW single point with band energies (23 atoms, 30 k-points, bands at 135 k-points): 10 min on 32 vCPUs (AMD EPYC).", "Together these used 15 vCPU-hours."]}}